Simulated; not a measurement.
{"formula": "EuIr2Ga8", "space_group": "Pbam", "property": "Mössbauer parameters", "of": {"nucleus": "151Eu"}, "method": {"name": "r²SCAN", "program": "dft", "known_error": "In our tests its isomer shifts missed 26 measured ones by 1.3 mm/s on average, of a range of 14."}, "notes": ["The parameters are for atoms at rest. Velocities are for the γ ray of 21.54 keV. The coupling is eQVzz, for the ground level's tabulated quadrupole moment Q of +903 mb (Stone, IAEA, INDC(NDS)-0833, 2021).", "The isomer shift is against EuF₃, from the density at the nucleus by a straight line that is fitted to the measured shifts of 26 sites. It spreads the shifts of Eu(II) about half as widely again as they are measured. For Eu(III) it has held only in oxides and a fluoride. Beside Cl and Br, r²SCAN left that ion partly divalent, and its shift 4 mm/s too low. We haven't compared this nucleus's calculated couplings with measured ones.", "Spin–orbit coupling is left out, which can move the gradients at and beside Eu and Ir. In our tests it moved some heavy elements' by next to nothing, and Bi's in Bi₂Se₃ by over half.", "The gradients are those of the magnetic state, whose order, uneven filling of the orbitals or slight distortion can give a site a gradient or an asymmetry that the structure's symmetry forbids.", "In a metal, Eu that is really trivalent or of intermediate valence can come out too nearly divalent, with a shift that is several mm/s too low.", "The remaining notes are on the crystal's structure and ground state.", "r²SCAN puts Eu's filled 4f levels too high, which narrows the gap of a compound of divalent Eu or closes it, and its volume can be 5% too small.", "r²SCAN can choose the wrong magnetic order in a metal."], "caution": "The crystal's structure or ground state is in some doubt; see the notes after the results.", "values": {"sites": {"Eu": {"isomer_shift_mm_per_s": -10.5, "quadrupole_coupling_mm_per_s": -10.32, "Vzz_1e21_V_per_m2": -8.21, "asymmetry": 0.36, "Vzz_axis": "along c"}}}, "structure": {"cell": {"a": 12.579, "b": 14.7, "c": 4.137}, "sites": [["Eu", "4g", 0.1537, 0.1805, 0], ["Ir", "4g", 0.0347, 0.5986, 0], ["Ir", "4g", 0.1559, 0.9055, 0], ["Ga", "2a", 0, 0, 0], ["Ga", "2d", 0, 0.5, 0.5], ["Ga", "4g", 0.1045, 0.7484, 0], ["Ga", "4g", 0.1583, 0.4576, 0], ["Ga", "4h", 0.0221, 0.8668, 0.5], ["Ga", "4h", 0.05, 0.314, 0.5], ["Ga", "4h", 0.1687, 0.6235, 0.5], ["Ga", "4h", 0.1697, 0.0144, 0.5], ["Ga", "4h", 0.2425, 0.8214, 0.5]], "relaxed_in": "r²SCAN", "starting_structure": "a calculated one from the Materials Project"}, "ground_state": {"method": "r²SCAN", "program": "dft", "energy_above_hull_meV_per_atom": 4, "magnetic_order": "antiferromagnetic", "kind_of_order_is_decided_in_this_method": false}, "notes_on_the_results": {"notes": ["No hyperfine field is given, since in our tests at Eu and Gd its contact part was 3 to 8 times the whole measured field.", "The remaining notes are on the crystal's structure and ground state.", "The magnetic order is undecided, since the lowest states are too close to rank with confidence."]}, "run_times": {"this_property": ["r²SCAN single point with electric field gradients, 2 runs (44 atoms, spin-polarised): 12 min (84 k-points) and 17 min (132 k-points) on 16 vCPUs (Intel Xeon)."]}}